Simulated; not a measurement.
{"formula": "Au2Sb", "space_group": "C2/m", "property": "Mössbauer parameters", "of": {"nucleus": "121Sb"}, "method": {"name": "r²SCAN", "program": "dft", "known_error": "In our tests its isomer shifts missed 16 measured ones by 0.5 mm/s on average, and its quadrupole couplings missed 83 measured ones of various elements, three of them Sb's, by 10% in the median."}, "notes": ["The parameters are for atoms at rest. Velocities are for the γ ray of 37.13 keV. The coupling is eQVzz, for the ground level's tabulated quadrupole moment Q of −543 mb (Stone, IAEA, INDC(NDS)-0833, 2021).", "The isomer shift is against InSb, from the density at the nucleus by a straight line that is fitted to the measured shifts of 16 sites. In our tests that line put InSb itself at +0.47 mm/s, and not at zero. How well it ranks similar crystals hasn't been tested.", "Spin–orbit coupling is left out, which can move the gradients at and beside Au and Sb. In our tests it moved some heavy elements' by next to nothing, and Bi's in Bi₂Se₃ by over half."], "structure": {"cell": {"a": 11.692, "b": 3.853, "c": 6.251, "beta": 111.03}, "sites": [["Au", "4i", 0.0832, 0, 0.3527], ["Au", "4i", 0.3958, 0, 0.2802], ["Sb", "4i", 0.3047, 0, 0.814]], "relaxed_in": "r²SCAN", "starting_structure": "a calculated one from the Alexandria database"}, "values": {"sites": {"Sb": {"isomer_shift_mm_per_s": -2.29, "quadrupole_coupling_mm_per_s": 1.93, "Vzz_1e21_V_per_m2": -4.4, "asymmetry": 0.13, "Vzz_axis": "towards a neighbouring Au"}}}, "ground_state": {"method": "r²SCAN", "program": "dft", "energy_above_hull_meV_per_atom": 49, "magnetic_order": "none"}, "notes_on_the_results": {"notes": ["By Löwdin's projections, Sb's valence shell holds 1.86 s and 3.40 p electrons, of which the p orbital along the axis of Vzz holds 1.17 electrons, and the two across it 1.11 each on average. These counts move charge from anions to cations, so they compare only between sites with like neighbours, and to about 0.03 electron. In our tests an imbalance of under 0.2 electron followed the gradient poorly. In a few test crystals an s electron was worth about −19 mm/s of shift, and a p electron +1.", "The remaining notes are on the crystal's structure and ground state.", "Another structure of this formula, one from Alexandria in space group Pnma, lies 9 meV per atom below the crystal."]}, "run_times": {"this_property": ["r²SCAN single point with electric field gradients, 2 runs (6 atoms): 14 s (1,470 k-points) and 27 s (3,159 k-points) on 16 vCPUs (AMD EPYC).", "r²SCAN single point (6 atoms, 784 k-points): 46 s on 4 vCPUs (AMD EPYC).", "Together these used 14 vCPU-minutes."]}}